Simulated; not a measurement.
{"formula": "InGeSe", "space_group": "R-3m", "property": "point defect", "of": {"defect": "S on Se's site"}, "method": {"name": "r²SCAN+rVV10 supercell at one k-point, searched from several starting structures in PBEsol, corrected for its size, and set against HSE06's band edges", "program": "VASP 6.6.1, with our DFT code for the band edges and the permittivity, and pydefect 0.10.1 for the correction", "known_error": "This sort of defect wasn't checked systematically, but donors' levels deeper than 0.1 eV were 0.4 eV from measured ones on average, and anion vacancies' 0.6 eV; formation energies were 0.5 eV off for Schottky and Frenkel pairs, nearly all in halides, and a like calculation of neutral oxygen vacancies was 0.8 eV off."}, "notes": ["An electron that might trap itself beside it wasn't sought. Only the nearest neighbours are listed, so longer bonds may be left out."], "caution": "Some of these results are doubtful; see the notes after them.", "structure": {"cell": {"a": 4.016, "c": 35.146}, "sites": [["In", "6c", 0, 0, 0.2529], ["Ge", "6c", 0, 0, 0.1784], ["Se", "6c", 0, 0, 0.3779]], "relaxed_in": "r²SCAN+rVV10", "starting_structure": "a calculated one from the Alexandria database"}, "values": {"host_band_gap_eV": 0.75, "stable_charges": [0], "transition_levels": [], "formation_energy_with_fermi_level_at_valence_band_top_eV": {"0": 0.07}, "formation_energy_with_fermi_level_in_mid_gap_eV": 0.07, "growth_for_these_energies": {"favours_the_defect": "most", "chemical_potentials_from_elements_at_0_K_eV": {"S": -1.0, "Se": -0.87}, "in_equilibrium_with": ["the phases into which the crystal would decompose, in its place", "elemental Ge", "solid InSe from the Materials Project", "solid In₄GeS₄ from the Materials Project"]}}, "ground_state": {"method": "r²SCAN+rVV10", "program": "our DFT code", "energy_above_hull_meV_per_atom": 6, "magnetic_order": "none"}, "notes_on_the_results": {"notes": ["Charges from +2 to −2 were calculated, in a supercell of 48 atoms whose images lie 10.6 Å apart. There, at one mean-value k-point, away from Γ, VASP relaxed 15 defect structures with PBEsol, and then, with r²SCAN+rVV10, the best at each charge that the defect held. A relaxation stops, often at its first step in the second functional, once it is predicted to gain under 4 meV more in the first or 8 meV in the second, and that gain is counted. One that runs out of steps may have up to 50 meV left. The size correction (after Kumagai and Oba) uses a static permittivity of 8.6 to 12.0 by axis, from our DFT code's perturbation theory with r²SCAN. That functional gives this crystal a direct gap of only 0.43 eV, so the permittivity is a rough one, from a coarse k-mesh that avoids the points of high symmetry.", "Aligned by the mean electrostatic potential, HSE06's valence-band top lies 0.15 eV below r²SCAN+rVV10's, and its conduction-band bottom 0.19 eV above r²SCAN+rVV10's, whose gap is 0.41 eV with the supercell's settings. Unless it is said below, a deep level stays put while those edges move, so its depth changes by that edge's shift.", "The defect is neutral at every Fermi level, with no level in the gap.", "At a charge of 0, it has 3 In at 2.54 Å, where Se had 3 In at 2.64 Å.", "These energies put the crystal 6 meV per atom above its competing phases of other formulas, which is within the functional's error, so it is taken as level with them, which narrows the chemical potentials' range or fixes them.", "The remaining notes are on the crystal's structure and ground state.", "In r²SCAN+rVV10, a gap as narrow as this crystal's is often half the real one, or less."]}, "run_times": {"this_property": ["Our DFT code, r²SCAN single point, 2 runs (6 atoms): 4 s (100 k-points) and 13 s (338 k-points) on 4 vCPUs.", "Our DFT code, r²SCAN single point with band energies, 3 runs (6 atoms): from 6 s (98 k-points, bands at 4 k-points) to 8 s (169 k-points, bands at 88 k-points) on 4 vCPUs, summing to 21 s.", "Our DFT code, HSE06 single point (6 atoms, 98 k-points): 21 s on 16 vCPUs (AMD EPYC).", "Our DFT code, r²SCAN DFPT permittivity and Born charges with their ground state (6 atoms, 64 k-points): 5.1 min on 4 vCPUs (AMD EPYC).", "Our DFT code, r²SCAN DFPT Γ-point phonons with their ground state (6 atoms, 64 k-points): 9.5 min on 4 vCPUs (AMD EPYC).", "pydefect, finite-size charge corrections, 12 runs: 2 s each on 4 vCPUs (Intel Xeon), summing to 24 s.", "Its runs, timed or not, include those on the perfect crystal, and any on an element, but not those behind its hull of competing phases."]}}